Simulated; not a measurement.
{"layers_of": "B", "formula": "B", "series": "Only the coverage changes.", "face": "Ir(100)", "about": "Part of a network of reactions for the thermal atomic layer deposition of Ir on itself. The slab was cut from the crystal at rev-vdW-DF2's lattice (a = 3.859 Å), and is 7.7 Å thick, with its lowest 60% of atoms held. In rev-vdW-DF2 its surface energy is 22% above that of the lowest face that was tried, (111). In rev-vdW-DF2's tests of this slab with Cl, CO and an adatom, a finer k-mesh than the energies' moved an energy of adsorption by up to 0.009 eV (0.5%), a wider cell (where the site was the same) by 0.02 eV (0.9%), and more held layers by 0.06 eV (3.3%), where the percentages are of those energies' mean size. This face is as it was cut. A real clean Ir(100) takes on a denser, nearly hexagonal top layer, which many adsorbates undo, and which wasn't calculated.", "method": "Plane-wave PAW DFT in our DFT code. rev-vdW-DF2 made the structures and vibrations, from starts that learned potentials proposed, and r²SCAN+rVV10, optB88-vdW and RPBE are single points on those structures. optB88-vdW is close kin to rev-vdW-DF2, so their agreement shows little. RPBE has no dispersion, so it binds large fragments too weakly, to the slab and to each other. A star marks what is adsorbed. Energies are electronic, with no zero-point energy unless they say so. PET-MAD ran with D3 dispersion. The slab is Ir80, with its lowest 48 atoms held, in a cell of 1.19 nm² by 22.5 Å, with a dipole correction. Its k-mesh is 2×2 shifted for structures and 3×3 shifted for energies, which are extrapolated from a Gaussian smearing of 0.2 eV. Each energy had a search for lower electronic states. rev-vdW-DF2's also tested for a magnet, and the other methods have spin only where it found one. Each layer is the lowest that was found with every copy whole and touching the slab, and with no atom of the slab over about 1.8 Å from its site. It has to repeat with the cell, so an order that doesn't fit is missed. Copies may not come within bonding distance, of about 1.25 single bonds, except by metal, Si or B atoms, or as bare P. Nothing here tests a layer against breaking up, or against a compound of the film.", "known_errors": ["Against 9 binding energies of H, O and small molecules on Ru, Rh and Ir, derived from measurements, the mean absolute error was 0.33 eV (29% of the mean size) in rev-vdW-DF2, 0.49 (43%) in r²SCAN+rVV10, 0.33 (29%) in optB88-vdW and 0.29 (25%) in RPBE. In rev-vdW-DF2, all of them were too strong. RPBE's error is mostly that of NH₃ and two alkanes, which it binds too weakly or not at all. In rev-vdW-DF2, 7 differences between them of over 0.2 eV (0.61 on average) were 25% off, and 100% had the right sign. So rev-vdW-DF2 missed our pass mark (0.2 eV and 25%, with differences under 50% off and 85% right in sign). Trends between faces are barely tested. No measured case had a halogen, a precursor or a large ligand, or was on Mo or a compound.", "Against the 7 densest layers seen in vacuum on Ru and Rh, the mean absolute error was 0.10 of a layer (17% of the mean size) in rev-vdW-DF2, 0.14 (23%) in r²SCAN+rVV10, 0.10 (17%) in optB88-vdW and 0.08 (14%) in RPBE. Ours end where one more molecule binds by under 30 kT, partly at assumed temperatures, and Cl's and Br's were 56% and 31% too dense in rev-vdW-DF2, though slow sticking may limit the measured ones. Against 2 measured falls of binding with coverage on Ru, the mean absolute error was 0.18 eV (41% of the mean size) in rev-vdW-DF2, 0.15 (34%) in r²SCAN+rVV10, 0.18 (40%) in optB88-vdW and 0.07 (16%) in RPBE. So rev-vdW-DF2 met our pass mark (20% in the layers, and 0.2 eV and 50% in the falls). No measured case was of a large ligand, or on Mo or a compound.", "For 42 random fragments and faces, a search twice as long from another seed differed by 0.010 eV a copy on average over 216 counts (4% of their mean change with coverage), and 0.24 at worst, where no atom of the slab had moved by over 0.8 Å. Where one had, it was 0.037 eV a copy on average over 69 counts (11% of their mean change with coverage), and 0.23 at worst.", "In 54 random cases with no spin in the narrower cells, VASP's r²SCAN+rVV10 gave the changes in a copy's mean energy with coverage within 0.011 eV of this program's on average (2.4% of their mean size), and 0.05 eV at worst."], "search": "At each count the learned potential PET-MAD began 64 to 128 relaxations, of ordered and random arrangements and of changes to the lowest. Another learned potential also ranked the lowest, with short anneals. DFT relaxed up to 4 of each count, and a lower one may exist.", "reaction": "BH3(g) → B* + 1.5 H2(g)", "how_to_read": "A further copy's energy is the mean for those added since the row before. Structures have z from the clean slab's highest atom. Only the last listed copy vibrates, with everything else still, and it needn't be a typical one.", "clean_face_in_rev-vdW-DF2": {"sides_Å": [[10.91, 0.0], [0.0, 10.91]], "repeats_of_its_smallest_cell": 16, "work_function_eV": 5.81, "highest_atoms_Å": "Ir 1.36 1.36 -1.82; Ir 1.36 4.09 -1.82; Ir 1.36 6.82 -1.82; Ir 1.36 9.55 -1.82; Ir 4.09 1.36 -1.82; Ir 4.09 4.09 -1.82; Ir 4.09 6.82 -1.82; Ir 4.09 9.55 -1.82; Ir 6.82 1.36 -1.82; Ir 6.82 4.09 -1.82; Ir 6.82 6.82 -1.82; Ir 6.82 9.55 -1.82; Ir 9.55 1.36 -1.82; Ir 9.55 4.09 -1.82; Ir 9.55 6.82 -1.82; Ir 9.55 9.55 -1.82; Ir 0.00 0.00 0.00; Ir 0.00 2.73 0.00; Ir 0.00 5.46 0.00; Ir 0.00 8.19 0.00; Ir 2.73 0.00 0.00; Ir 2.73 2.73 0.00; Ir 2.73 5.46 0.00; Ir 2.73 8.19 0.00; Ir 5.46 0.00 0.00; Ir 5.46 2.73 0.00; Ir 5.46 5.46 0.00; Ir 5.46 8.19 0.00; Ir 8.19 0.00 0.00; Ir 8.19 2.73 0.00; Ir 8.18 5.46 0.00; Ir 8.19 8.19 0.00"}, "layers": [{"copies": 1, "per_nm²": 0.8, "each_further_copy_eV": {"rev-vdW-DF2": -2.45, "r²SCAN+rVV10": -2.67, "optB88-vdW": -2.25, "RPBE": -2.2, "range": "0.47 eV, 20% of their mean size (0.42 eV without RPBE)", "signs": "agree"}, "in_rev-vdW-DF2": {"copies_by_their_bonds": {"B to 5 Ir": 1}, "bonds_to_the_slab_Å": {"B–Ir": "2.10 to 2.62"}, "mean_bader_charge_e": 0.2, "work_function_eV": 5.84, "largest_move_of_a_slab_atom_Å": 0.08, "the_last_copy's_wavenumbers_cm-1": "391 549 550", "structure_Å": "B 4.09 4.09 0.78"}}, {"copies": 3, "per_nm²": 2.5, "each_further_copy_eV": {"rev-vdW-DF2": -2.45, "r²SCAN+rVV10": -2.68, "optB88-vdW": -2.24, "RPBE": -2.19, "range": "0.49 eV, 21% of their mean size (0.44 eV without RPBE)", "signs": "agree"}, "mean_of_all_copies_eV": {"rev-vdW-DF2": -2.45, "r²SCAN+rVV10": -2.68, "optB88-vdW": -2.24, "RPBE": -2.19}, "in_rev-vdW-DF2": {"copies_by_their_bonds": {"B to 4 Ir": 3}, "bonds_to_the_slab_Å": {"B–Ir": "2.10"}, "to_the_nearest_other_copy_Å": "5.46", "mean_bader_charge_e": 0.2, "work_function_eV": 5.9, "largest_move_of_a_slab_atom_Å": 0.07, "the_last_copy's_wavenumbers_cm-1": "401 547 552", "structure_Å": "B 9.55 1.36 0.80; B 4.09 1.36 0.79; B 9.55 6.82 0.79"}}, {"copies": 6, "per_nm²": 5.0, "each_further_copy_eV": {"rev-vdW-DF2": -2.43, "r²SCAN+rVV10": -2.67, "optB88-vdW": -2.21, "RPBE": -2.16, "range": "0.51 eV, 22% of their mean size (0.46 eV without RPBE)", "signs": "agree"}, "mean_of_all_copies_eV": {"rev-vdW-DF2": -2.44, "r²SCAN+rVV10": -2.67, "optB88-vdW": -2.23, "RPBE": -2.18}, "in_rev-vdW-DF2": {"copies_by_their_bonds": {"B to 4 Ir": 6}, "bonds_to_the_slab_Å": {"B–Ir": "2.09 to 2.10"}, "to_the_nearest_other_copy_Å": "3.89", "mean_bader_charge_e": 0.2, "work_function_eV": 5.85, "largest_move_of_a_slab_atom_Å": 0.11, "the_last_copy's_wavenumbers_cm-1": "465 542 545", "structure_Å": "B 9.60 9.55 0.86; B 9.60 4.09 0.86; B 4.05 9.55 0.86; B 4.05 4.09 0.86; B 6.82 6.82 0.93; B 6.82 1.36 0.93"}}, {"copies": 9, "per_nm²": 7.6, "each_further_copy_eV": {"rev-vdW-DF2": -2.07, "r²SCAN+rVV10": -2.25, "optB88-vdW": -1.86, "RPBE": -1.79, "range": "0.46 eV, 23% of their mean size (0.39 eV without RPBE)", "signs": "agree"}, "mean_of_all_copies_eV": {"rev-vdW-DF2": -2.32, "r²SCAN+rVV10": -2.53, "optB88-vdW": -2.11, "RPBE": -2.05}, "in_rev-vdW-DF2": {"copies_by_their_bonds": {"B to 4 Ir": 8, "B to 5 Ir": 1}, "bonds_to_the_slab_Å": {"B–Ir": "2.05 to 2.56"}, "to_the_nearest_other_copy_Å": "2.83 to 3.80", "mean_bader_charge_e": 0.24, "work_function_eV": 5.65, "largest_move_of_a_slab_atom_Å": 0.22, "the_last_copy_is_bonded": "B to 4 Ir", "the_last_copy's_wavenumbers_cm-1": "472 548 549", "structure_Å": "B 9.64 9.55 0.96; B 9.56 4.09 0.93; B 4.00 9.55 0.96; B 4.08 4.09 0.93; B 6.82 6.73 0.96; B 6.82 1.45 0.96; B 1.36 6.81 0.93; B 6.82 9.55 0.69; B 1.36 1.38 0.93"}}, {"copies": 12, "per_nm²": 10.1, "each_further_copy_eV": {"rev-vdW-DF2": -0.98, "r²SCAN+rVV10": -1.04, "optB88-vdW": -0.76, "RPBE": -0.67, "range": "0.37 eV, 43% of their mean size (0.28 eV without RPBE)", "signs": "agree"}, "mean_of_all_copies_eV": {"rev-vdW-DF2": -1.98, "r²SCAN+rVV10": -2.16, "optB88-vdW": -1.77, "RPBE": -1.7}, "in_rev-vdW-DF2": {"copies_by_their_bonds": {"B to 4 Ir": 9, "B to 5 Ir": 3}, "bonds_to_the_slab_Å": {"B–Ir": "2.05 to 2.62"}, "to_the_nearest_other_copy_Å": "2.74", "mean_bader_charge_e": 0.31, "work_function_eV": 5.25, "largest_move_of_a_slab_atom_Å": 0.2, "the_last_copy_is_bonded": "B to 4 Ir", "the_last_copy's_wavenumbers_cm-1": "462 550 565", "structure_Å": "B 1.36 6.82 1.01; B 6.82 1.36 1.01; B 1.36 1.36 1.01; B 6.82 6.82 1.01; B 9.55 9.55 1.01; B 4.09 4.09 1.01; B 4.09 6.82 0.74; B 9.55 1.36 0.74; B 4.09 1.36 0.74; B 9.55 6.82 0.74; B 9.55 4.09 1.01; B 4.09 9.55 1.01"}}, {"copies": 16, "per_nm²": 13.4, "mean_of_all_copies_eV": {"rev-vdW-DF2": -1.83, "r²SCAN+rVV10": -1.94, "optB88-vdW": -1.66, "RPBE": -1.6}, "in_rev-vdW-DF2": {"copies_by_their_bonds": {"B to 4 Ir": 9, "B to 5 Ir": 7}, "bonds_to_the_slab_Å": {"B–Ir": "1.99 to 2.62"}, "to_the_nearest_other_copy_Å": "2.14 to 3.02", "contacts_of_bonding_length_between_copies": {"B–B": 1}, "copies_under_a_slab_atom": 5, "mean_bader_charge_e": 0.35, "work_function_eV": 5.22, "largest_move_of_a_slab_atom_Å": 1.39, "the_last_copy_is_bonded": "B to 4 Ir", "the_last_copy's_wavenumbers_cm-1": "419 506 642", "structure_Å": "B -2.71 10.94 -0.79; B 8.25 8.17 -0.83; B 1.28 7.11 1.46; B 9.88 9.53 1.31; B 2.71 5.51 -0.84; B 4.03 9.63 0.94; B 4.13 6.95 1.25; B 1.48 1.17 1.22; B 9.35 4.07 1.52; B 6.90 6.47 0.82; B 10.85 2.73 -0.82; B 6.82 9.53 1.27; B 6.96 4.25 0.30; B 1.02 4.19 0.32; B 4.11 3.86 1.25; B 6.75 1.52 1.22"}}, {"copies": 19, "per_nm²": 15.9, "mean_of_all_copies_eV": {"rev-vdW-DF2": -1.79, "r²SCAN+rVV10": -1.89, "optB88-vdW": -1.63, "RPBE": -1.57}, "in_rev-vdW-DF2": {"copies_by_their_bonds": {"B to 5 Ir": 11, "B to 4 Ir": 8}, "bonds_to_the_slab_Å": {"B–Ir": "1.99 to 2.58"}, "to_the_nearest_other_copy_Å": "1.97 to 3.06", "contacts_of_bonding_length_between_copies": {"B–B": 3}, "copies_under_a_slab_atom": 9, "mean_bader_charge_e": 0.35, "work_function_eV": 5.2, "largest_move_of_a_slab_atom_Å": 1.45, "the_last_copy_is_bonded": "B to 5 Ir", "the_last_copy's_wavenumbers_cm-1": "291 583 641", "structure_Å": "B 12.40 4.11 0.42; B 0.02 10.81 -0.77; B 8.21 8.14 -0.86; B 1.25 7.08 1.15; B 9.78 9.36 1.71; B 2.72 5.51 -0.81; B 3.92 9.62 1.51; B 9.28 1.44 1.30; B 4.33 6.84 0.37; B 1.41 1.28 2.02; B 9.39 4.43 1.25; B 7.06 6.66 1.84; B 10.82 2.73 -0.74; B 6.75 9.17 0.25; B 5.55 5.46 -0.76; B 3.87 1.47 0.22; B 2.75 2.71 -0.82; B 4.27 3.99 1.89; B 6.69 1.38 0.41"}}, {"copies": 23, "per_nm²": 19.3, "mean_of_all_copies_eV": {"rev-vdW-DF2": -1.69, "r²SCAN+rVV10": -1.78, "optB88-vdW": -1.52, "RPBE": -1.46}, "in_rev-vdW-DF2": {"copies_by_their_bonds": {"B to 5 Ir": 11, "B to 4 Ir": 7, "B to 6 Ir": 3, "B to 3 Ir": 1, "B to 2 Ir": 1}, "bonds_to_the_slab_Å": {"B–Ir": "2.01 to 2.59"}, "to_the_nearest_other_copy_Å": "1.60 to 3.13", "contacts_of_bonding_length_between_copies": {"B–B": 4}, "copies_under_a_slab_atom": 10, "mean_bader_charge_e": 0.33, "work_function_eV": 5.06, "largest_move_of_a_slab_atom_Å": 1.52, "the_last_copy_is_bonded": "B to 6 Ir", "the_last_copy's_wavenumbers_cm-1": "370 449 561", "structure_Å": "B 9.84 1.37 0.28; B -0.06 2.65 -0.74; B 8.08 5.33 -0.69; B 6.98 1.47 0.55; B 9.36 4.01 1.88; B 10.91 5.47 -0.60; B 1.42 -0.09 -0.19; B 1.41 4.11 0.60; B 9.53 6.83 0.61; B 4.48 4.10 1.52; B 6.39 6.74 1.89; B 3.80 1.29 0.27; B 6.26 9.68 1.70; B 9.38 9.75 1.86; B -2.78 8.29 -0.71; B 1.42 1.33 2.16; B 2.77 2.66 -0.73; B 2.77 5.51 -0.79; B 4.04 6.96 0.33; B 3.99 9.35 0.36; B 6.09 8.24 2.38; B 1.46 7.01 1.80; B 0.06 8.30 -0.66"}}, {"copies": 24, "per_nm²": 20.1, "mean_of_all_copies_eV": {"rev-vdW-DF2": -1.68, "r²SCAN+rVV10": -1.77, "optB88-vdW": -1.52, "RPBE": -1.47}, "in_rev-vdW-DF2": {"copies_by_their_bonds": {"B to 5 Ir": 14, "B to 4 Ir": 9, "B to 2 Ir": 1}, "bonds_to_the_slab_Å": {"B–Ir": "2.01 to 2.47"}, "to_the_nearest_other_copy_Å": "1.64 to 3.07", "contacts_of_bonding_length_between_copies": {"B–B": 7}, "copies_under_a_slab_atom": 11, "mean_bader_charge_e": 0.32, "work_function_eV": 5.06, "largest_move_of_a_slab_atom_Å": 1.59, "the_last_copy_is_bonded": "B to 5 Ir", "the_last_copy's_wavenumbers_cm-1": "430 505 523", "structure_Å": "B 9.49 6.75 0.42; B 1.43 6.87 1.97; B 1.34 4.18 0.51; B 0.00 8.12 -0.72; B 2.74 5.50 -0.75; B 8.14 2.79 -0.85; B 9.48 4.20 2.17; B 10.90 2.80 -0.68; B 2.83 8.20 -0.71; B 8.15 8.14 -0.78; B 9.38 9.66 1.74; B 0.06 10.89 -0.72; B 2.75 2.71 -0.80; B 4.60 9.47 1.80; B 6.30 6.77 1.88; B 7.17 4.23 0.19; B 4.40 4.15 1.41; B 9.72 1.52 0.46; B 5.79 8.27 2.31; B 1.46 1.39 2.17; B 6.39 9.66 1.54; B 3.57 1.20 0.17; B 6.68 1.24 1.13; B 1.49 9.62 0.55"}}, {"copies": 28, "per_nm²": 23.5, "mean_of_all_copies_eV": {"rev-vdW-DF2": -1.33, "r²SCAN+rVV10": -1.39, "optB88-vdW": -1.15, "RPBE": -1.08}, "in_rev-vdW-DF2": {"copies_by_their_bonds": {"B to 2 Ir": 10, "B to 4 Ir": 10, "B to 1 Ir": 5, "B to 5 Ir": 3}, "bonds_to_the_slab_Å": {"B–Ir": "2.03 to 2.62"}, "to_the_nearest_other_copy_Å": "1.60 to 2.94", "contacts_of_bonding_length_between_copies": {"B–B": 39}, "copies_under_a_slab_atom": 1, "mean_bader_charge_e": 0.13, "work_function_eV": 5.02, "largest_move_of_a_slab_atom_Å": 1.32, "the_last_copy_is_bonded": "B to 5 Ir", "the_last_copy's_wavenumbers_cm-1": "404 424 589", "structure_Å": "B 9.77 6.82 0.41; B 8.16 3.95 2.10; B 9.60 4.14 1.24; B 6.91 6.92 1.30; B 6.70 4.03 1.43; B 1.40 4.01 1.27; B 1.23 6.86 0.44; B 1.25 2.60 2.29; B 9.29 2.69 2.19; B 5.41 6.96 2.08; B 10.54 1.71 2.57; B 6.11 8.44 2.23; B 9.36 9.53 1.27; B 6.96 1.23 1.41; B 2.82 3.26 2.21; B 6.82 9.60 1.33; B 1.63 9.51 1.46; B 1.12 1.01 2.89; B 3.92 6.77 1.30; B 4.06 4.00 1.30; B 4.36 8.26 2.14; B 5.49 1.23 2.06; B 2.59 1.53 1.91; B 4.18 2.24 2.14; B 3.31 9.57 2.19; B 2.24 10.75 2.63; B 3.95 0.34 1.94; B -0.01 0.04 -0.80"}}], "denser_layers": "The search stopped at our limit of 24 copies a nm². The last rows may lie past any real saturation.", "unevenness": "In rev-vdW-DF2 these counts lie above patches of a thinner and a denser layer: 12 (1.01 eV a cell), 16 (0.83 eV a cell). Either the copies gather into islands, or the denser layer rebuilds the face, or the cell or the search missed a lower arrangement.", "whether_the_methods_agree_on_further_copies": {"margin_eV": 0.05, "on_each_member's_sign": {"agree": 5, "disagree": 0}, "on_each_pair's_order": {"agree": 7, "disagree": 0, "too_close_to_tell": 3}}, "doubts": ["Some of these results are doubtful; see the notes after them."], "notes_on_the_results": {"doubts": ["With 16, 19, 23, 24, 28 in the cell, atoms of the slab move by up to 1.6 Å, which the listed structures don't show. So those energies include a lifting of atoms or a rebuilding of the face, which wasn't searched for itself. They can lie several eV a cell above the lowest, so no further copy's energy is listed between such a row and the next."]}, "run_times": ["a search for a fragment's layers with the learned potential PET-MAD (108 atoms): 5,221 s on 16 vCPUs (AMD EPYC).", "anneals by molecular dynamics, and relaxations with a learned potential, and not DFT, 10 runs (81 to 108 atoms): 85 to 188 s each on one shared H100.", "relaxations with a learned potential, and not DFT, 10 runs (81 to 108 atoms): 1 to 3 s each on one shared H100.", "rev-vdW-DF2 relaxation of a slab in our DFT code, 39 runs (80 to 108 atoms): 53 to 323 s each on 16 vCPUs (AMD EPYC, Intel Xeon).", "rev-vdW-DF2 single point on a slab in our DFT code, with a search for lower electronic states, 12 runs (80 to 108 atoms): 42 to 745 s each on 16 vCPUs (AMD EPYC, Intel Xeon).", "r²SCAN+rVV10 single point on a slab in our DFT code, with a search for lower electronic states, 11 runs (80 to 108 atoms): 184 to 742 s each on 16 vCPUs (AMD EPYC, Intel Xeon).", "optB88-vdW single point on a slab in our DFT code, with a search for lower electronic states, 11 runs (80 to 108 atoms): 46 to 127 s each on 16 vCPUs (AMD EPYC, Intel Xeon).", "RPBE single point on a slab in our DFT code, with a search for lower electronic states, 11 runs (80 to 108 atoms): 45 to 125 s each on 16 vCPUs (AMD EPYC, Intel Xeon).", "rev-vdW-DF2 force constants of an adsorbate by finite differences in our DFT code, 10 runs (81 to 108 atoms): 112 to 217 s each on 16 vCPUs (AMD EPYC, Intel Xeon)."]}